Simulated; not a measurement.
{"formula": "Mg9Si5", "space_group": "P6_3/m", "property": "surface energy and work function", "of": {"face": "(1 0 -1 0)", "termination": "half a plane of Si, with 3 Mg at 0.50 Å beneath it as cut"}, "method": {"name": "r²SCAN on a slab", "program": "dft", "known_error": "In our r²SCAN tests, work functions were 0.2 eV too low on average and up to 0.7 (37 faces of 16 crystals), and five elements' mean surface energies within 21% of measurement; compounds' are untested."}, "notes": ["The surface stress is rough: in our test on one face of a metal, it went from 0.8 to 1.9 N/m with the mesh and the thickness.", "The cut leaves half of one plane on each side, and a face that ends in a whole plane can have very different values.", "The cut breaks 20.5 Mg–Mg (3.01 to 3.34 Å) and 20.5 Mg–Si (2.65 to 2.91 Å) bonds per nm², for the two new faces together.", "The slab is bare and stoichiometric. A learned potential (PET-OMat) chose its cut and starting positions, from which r²SCAN relaxed it. A reconstruction may have been missed, and no other thickness was tried."], "caution": "Some of these results are doubtful; see the notes after them.", "values": {"surface_energy_J_per_m2": 1.1, "work_function_eV": 3.84, "tensile_surface_stress_averaged_over_directions_N_per_m": 0.5, "outer_atoms_move_out_from_slab_middle_A": {"Si": -0.14}}, "structure": {"cell": {"a": 7.141, "c": 12.287}, "sites": [["Mg", "6h", 0.3459, 0.0719, 0.25], ["Mg", "12i", 0.0843, 0.679, 0.0831], ["Si", "2c", "1/3", "2/3", 0.25], ["Si", "4e", 0, 0, 0.1007], ["Si", "4f", "1/3", "2/3", 0.5871]], "relaxed_in": "r²SCAN", "starting_structure": "a calculated one from the Materials Project", "slab": {"atoms": 56, "thickness_A": 12.4, "surface_cell": {"a": 7.14, "b": 12.29, "gamma": 90.0}}}, "ground_state": {"method": "r²SCAN", "program": "dft", "energy_above_hull_meV_per_atom": 70, "magnetic_order": "none"}, "notes_on_the_results": {"notes": ["Relaxing moves Si atoms by up to 1.1 Å, so the values are of a face that has rearranged, and may no longer end as it was cut.", "Another cut of this face gives 1.1 J/m².", "The remaining notes are on the crystal's structure and ground state.", "Learned potentials relaxed some other structures of this formula and put them higher, and DFT didn't calculate them, so one may still be lower.", "In r²SCAN, a gap as narrow as this crystal's is often half the real one, or less."]}, "run_times": {"this_property": ["The learned potential PET-OMat, first guess at the structure, which DFT may not use (28 atoms): 12 s on 4 vCPUs (AMD EPYC).", "The learned potential PET-OMat, screening and relaxations of candidate slabs, 4 runs: from 52 s (at most 128 atoms, 1 face) to 5.4 min (at most 200 atoms, 3 faces) on 16 vCPUs, summing to 14 min.", "r²SCAN relaxation in a fixed cell, 6 runs (cell with vacuum): from 80 s (28 atoms, 36 k-points, 5 steps) to 33 min (112 atoms, 9 k-points, 6 steps) on 16 vCPUs, summing to 56 min.", "r²SCAN single point, 10 runs: from 17 s (28 atoms, 384 k-points) to 12 min (112 atoms, 20 k-points, cell with vacuum) on 16 vCPUs, summing to 28 min.", "r²SCAN single point with band energies, 3 runs (cell with vacuum): from 24 s (28 atoms, 64 k-points, bands at 8 k-points) to 8.7 min (56 atoms, 40 k-points, bands at 17 k-points) on 16 vCPUs (Intel Xeon), summing to 9.8 min.", "Together these used 29 vCPU-hours.", "These runs were for 6 cuts of its faces together."]}}